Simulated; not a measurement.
{"title": "Further dissociation, on bare Rh(111): first W(CO)₆ dissociates at its bond to CO; and in this step the fragment gives CO to the face", "sort": "further dissociation", "process": "Steps of this sort occur in chemical vapour and atomic layer deposition. These molecules and this surface are one of many combinations that were calculated for comparison, and need not be a working process.", "equation": "W(CO)₅* → W(CO)₄* + CO*", "notation": "A star marks what is bound to the surface. CO is carbonyl.", "surface": "bare Rh(111), carrying the product of W(CO)₆ → W(CO)₅* + CO*. Its W atom is bonded to four Rh of the face's own", "molecules": ["W(CO)₆, hexacarbonyltungsten"], "series": [{"series": "on several surfaces: first W(CO)₆ dissociates at its bond to CO; and in this step the fragment gives CO to the face", "what_changes": "the surface", "here": "bare Rh(111)"}, {"series": "on bare Rh(111): first WL₆ dissociates at its bond to L; and in this step the fragment gives L to the face", "what_changes": "the ligand L", "here": "CO"}, {"series": "on bare Rh(111): W(CO)₆ loses one CO after another, the first as it arrives from the gas", "what_changes": "the number of ligands already lost", "here": 1}], "method": {"slab": "The slab was cut from the bulk crystal, with 4 atomic layers. The lowest 2 are held at the bulk's places. The cell has r²SCAN+rVV10's own lattice constants. For this record DFT relaxed all but the 32 held atoms of the slab's 77 (Rh₆₄WC₆O₆), in a periodic cell of 10.71 by 10.71 Å at 120° (0.99 nm²) that is 25 Å high.", "dft": "Plane-wave PAW DFT in our DFT code, with a cutoff of 540 eV (around which the plane waves fade out), a 3×3 mesh of k-points centred on Γ, Gaussian smearing of 0.2 eV and a dipole correction. Structures were converged on r²SCAN+rVV10's own forces, to 0.03 eV/Å unless a doubt says otherwise, by our optimiser, in which a learned potential only chooses the next point. Each energy is then a single point with a search for lower electronic states, magnetic ones included. That search keeps the metal's magnetic order. The values on a finer k-mesh are single points on the same structures.", "search": "Paths were searched with the potential PET-MAD (PET-MAD-S 1.6, learned from r²SCAN without spin), with D3(BJ) added. From 12 choices of reacting atoms it relaxed 246 poses with the bonds half made, tried to climb from 40 of them to saddles, and drove the bonds from 20 other starts, and found 26 paths, repeats included. The choices were of these sorts: towards a Rh atom bonded to one C, nine Rh and one W; towards a Rh atom bonded to one O and nine Rh; towards a Rh atom bonded to nine Rh; towards a Rh atom bonded to one C and nine Rh; towards a Rh atom bonded to nine Rh and one W. A second learned potential made 134 further searches for saddles. The path that is given began as the second potential's proposal. 8 of the lowest paths were then tried in DFT. The record gives one that runs downhill from the gas if there is one, and otherwise the lowest, preferring those without side reactions. A lower path, or another reaction altogether, may exist.", "zero_point_terms": "They are harmonic, from the vibrations of 5 atoms at and around the reacting bonds, with all the others held. Each is for r²SCAN+rVV10's own states, and needn't suit a method whose value is between others."}, "known_errors": ["This sort of step hasn't been checked against measurements. Where 17 of our saddles' energies from the gas were set against experiments, mostly for small molecules on silicon and metals, r²SCAN+rVV10 was off by 0.38 eV on average (70% of their mean size), and too low in 16. On the same structures the error was 0.30 eV (55%) in rev-vdW-DF2, 0.28 eV (51%) in RPBE.", "In 97 random steps of this kind, searched with one potential, a second search with twice the tries found a path more than 0.1 eV lower, or one with no barrier, in 16, where barriers averaged 0.9 eV. Three slower ones hadn't ended, and neither search can find a mechanism that wasn't among its routes.", "On our structures, mostly of non-metals, VASP's single points repeated 133 of r²SCAN+rVV10's barriers to 0.008 eV on average (1% of their mean size), and 159 reaction energies to 0.012 eV (1%). A finer k-mesh moved such values by under 0.01 eV on average (under 1%), and by 0.17 eV at most.", "Energies are electronic ones, extrapolated to no smearing, with no zero-point, thermal or entropy terms and no spin–orbit coupling. They hold for this slab and coverage, and the slab's size wasn't varied for this case."], "doubts": ["Some of these results are doubtful; see the notes after them."], "reacting_bonds": {"site_and_mechanism": "towards a Rh atom bonded to nine Rh", "bonds_to_break": ["W65–C68"], "pairs_that_the_search_drew_together": ["C68–Rh54"]}, "outcome": "No saddle was found, and the barrier is unknown. It's probably small, as the path reached the product from a minimum with no clear hump.", "values": [{"quantity": "barrier", "definition": "No saddle was found, in r²SCAN+rVV10. The other methods didn't test that.", "eV": null}, {"quantity": "reaction energy, with further reactions", "definition": "The energy of the path's end less that of the surface before the step. It's negative where the step releases energy. The product is the minimum in which this path ends, and may not be the lowest. It isn't that of the equation as written, since other bonds have changed too (in the surface before the step, W65–C70 parted).", "eV": {"r²SCAN+rVV10": -0.51, "rev-vdW-DF2": -0.48, "RPBE": -0.15, "r²SCAN+rVV10 on a finer k-mesh": -0.5}, "zero_point_term_to_add_eV": {"r²SCAN+rVV10": 0.0}}], "notes": ["A separate search over sites and conformers found no product of this equation alone that lies more than 0.05 eV below this path's.", "In rev-vdW-DF2 the atoms' moments differ much from r²SCAN+rVV10's in the surface before the step and the path's end.", "In RPBE the atoms' moments differ much from r²SCAN+rVV10's in the surface before the step and the path's end."], "states": {"about": "All of these are r²SCAN+rVV10's, unless a key names another method. An atom's number is its place in the cell, and a bonded neighbour is any atom within about 1.3 times the sum of the covalent radii, which at a saddle can be a mere contact. Energies count from the surface before the step, with any arriving gas far away. Stiff vibrations are the harmonic ones above 1300 cm⁻¹, of the atoms around the reacting bonds alone. Atoms' moments are Hirshfeld's. A d band's centre is taken from 10 eV below the Fermi level to 5 eV above. The dipole is the whole cell's, and is positive where its positive end is on top.", "in_order": [{"state": "the surface before the step", "is": "a minimum", "energy_eV": 0.0, "lengths_Å": {"W65–C68": 2.09, "C68–Rh54": 3.3}, "stiff_vibrations_per_cm": [1661], "bonded_neighbours_Å": {"Rh54": "9 Rh at 2.62 to 2.72", "W65": "C72 1.97, C76 2.03, C74 2.05, C68 2.09, Rh59 2.59, Rh60 2.59, Rh64 2.84", "C68": "O69 1.20, Rh59 2.07, W65 2.09"}, "bader_charges_e": {"Rh54": -0.02, "W65": 1.52, "C68": 0.63}, "moments_muB": {"cell": 1.78, "Rh54": -0.38, "W65": -0.01, "C68": 0.0}, "work_function_eV": 5.75, "d_band_centres_from_the_fermi_level_eV": {"Rh54": -1.98, "W65": -1.49}, "cell's_moment_by_method_muB": {"r²SCAN+rVV10": 1.8, "rev-vdW-DF2": 0.0, "RPBE": 0.0}, "dipole_e_Å": -0.29}, {"state": "the path's start", "is": "no minimum, but the point from which DFT's free relaxation began, as the potential's search placed it", "energy_eV": -0.43, "lengths_Å": {"W65–C68": 2.67, "C68–Rh54": 2.06}, "other_bonds_since_the_reactants": "Rh55–W65, Rh58–C68, W65–O69 and W65–C70 formed, and Rh58–O69 and Rh64–W65 parted"}, {"state": "the path's end", "is": "a minimum", "energy_eV": -0.51, "lengths_Å": {"W65–C68": 2.71, "C68–Rh54": 2.05}, "stiff_vibrations_per_cm": [1477], "bonded_neighbours_Å": {"Rh54": "C68 2.05, 9 Rh at 2.64 to 2.75", "W65": "C74 2.00, C76 2.03, C72 2.04, C70 2.19, O69 2.32, Rh60 2.61, Rh59 2.65, Rh55 2.77", "C68": "O69 1.24, Rh59 2.03, Rh58 2.04, Rh54 2.05"}, "bader_charges_e": {"Rh54": 0.06, "W65": 1.65, "C68": 0.61}, "moments_muB": {"cell": 1.56, "Rh54": -0.2, "W65": 0.0, "C68": 0.0}, "work_function_eV": 5.7, "dipole_e_Å": -0.26, "other_bonds_since_the_reactants": "Rh55–W65, Rh58–C68, Rh60–C74, W65–O69 and W65–C70 formed, and Rh58–O69 and Rh64–W65 parted"}]}, "structures": {"about": "Positions in Å of the reacting groups and the atoms that hold them, with the vacuum along +z. The slab is periodic in its plane, so two bonded atoms may be printed a cell apart. The minima and saddles are r²SCAN+rVV10's.", "the path's start": "Rh54 6.66 -0.80 12.55; Rh55 5.33 1.55 12.67; Rh58 9.36 -0.77 12.63; Rh59 8.06 1.56 12.48; Rh60 6.69 3.91 12.56; W65 6.97 2.40 14.71; C68 7.98 0.08 13.86; O69 7.75 0.29 15.06; C70 4.98 1.54 14.68; C72 8.80 3.02 15.44; C74 6.32 4.29 14.88; C76 6.37 2.42 16.68", "the path's end": "Rh54 6.66 -0.80 12.57; Rh55 5.31 1.55 12.67; Rh58 9.36 -0.76 12.65; Rh59 8.06 1.57 12.48; Rh60 6.69 3.91 12.53; W65 6.95 2.48 14.70; C68 7.96 0.10 13.87; O69 7.75 0.33 15.07; C70 5.01 1.47 14.66; C72 8.78 3.07 15.38; C74 6.27 4.36 14.58; C76 6.27 2.77 16.59"}, "notes_on_the_results": {"doubts": ["In r²SCAN+rVV10 this slab is slightly lower with weak magnetic moments, which are probably an artefact of the functional.", "As the surface before the step was relaxed, W65–C70 parted, so it may differ from its description."]}, "run_times": ["search for the lowest product with the learned potential PET-MAD and D3(BJ), 2 runs (77 atoms): 264 to 330 s each on 16 vCPUs (AMD EPYC, Intel Xeon).", "first guesses at the step's saddles with the learned potential PET-MAD and D3(BJ), 2 runs (77 atoms): 328 to 368 s each on 16 vCPUs (AMD EPYC).", "relaxations with a learned potential, and not DFT, 2 runs (77 atoms): 17 to 71 s each on one shared H100.", "checks of the proposed structures with the learned potential PET-MAD and D3(BJ), 3 runs (77 atoms): 12 to 121 s each on 8 vCPUs (AMD EPYC, Intel Xeon).", "r²SCAN+rVV10 relaxation in our DFT code, with the learned potential PET-MAD choosing the steps, 2 runs (64 atoms): 102 to 449 s each on 16 vCPUs (AMD EPYC).", "r²SCAN+rVV10 single point in our DFT code, with a search for lower electronic states, 2 runs (64 atoms): 386 to 1,831 s each on 16 vCPUs (AMD EPYC).", "r²SCAN+rVV10 relaxation of a molecule in our DFT code, with the learned potential PET-MAD choosing the steps, 2 runs (13 atoms): 105 to 215 s each on 8 vCPUs (AMD EPYC).", "r²SCAN+rVV10 single point of a molecule in our DFT code, with a search for lower electronic states (13 atoms): 50 s on 8 vCPUs (AMD EPYC).", "r²SCAN+rVV10 relaxation in our DFT code, with the learned potential PET-MAD choosing the steps, 10 runs (77 atoms): 495 to 1,644 s each on 32 vCPUs (AMD EPYC, Intel Xeon).", "r²SCAN+rVV10 single point in our DFT code, with a search for lower electronic states, 12 runs (77 atoms): 307 to 1,337 s each on 32 vCPUs (AMD EPYC, AMD EPYC 9755, Intel Xeon).", "search for the step's paths with the learned potential PET-MAD and D3(BJ) (77 atoms): 2,560 s on 16 vCPUs (Intel Xeon).", "searches for saddles and their ends with a learned potential, and not DFT, 3 runs (77 atoms): 15 to 225 s each on one shared H100.", "turning groups about their bonds, with no energies: 2 s on 4 vCPUs (AMD EPYC).", "r²SCAN+rVV10 search for saddles and their ends in our DFT code, with the learned potential PET-MAD choosing the steps (77 atoms): 8,793 s on 32 vCPUs (AMD EPYC).", "rev-vdW-DF2 single point in our DFT code, with a search for lower electronic states, 2 runs (77 atoms): 173 to 224 s each on 32 vCPUs (AMD EPYC, AMD EPYC 9755).", "RPBE single point in our DFT code, with a search for lower electronic states, 2 runs (77 atoms): 157 to 356 s each on 32 vCPUs (AMD EPYC, Intel Xeon).", "r²SCAN+rVV10 single point in our DFT code, with a search for lower electronic states, 2 runs (77 atoms): 472 to 1,011 s each on 60 vCPUs (AMD EPYC).", "r²SCAN+rVV10 force constants by finite differences in our DFT code, 2 runs (77 atoms): 2,120 to 3,410 s each on 32 vCPUs (AMD EPYC 9755, Intel Xeon)."]}